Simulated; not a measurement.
{"formula": "GeP2Se6", "space_group": "R3", "property": "infrared spectrum", "method": {"name": "r²SCAN+rVV10, from the harmonic vibrations at Γ and the Born charges, with the response to a field in r²SCAN", "program": "dft", "known_error": "In our tests of r²SCAN on 200 measured infrared and Raman lines of 41 crystals, half of the frequencies were within 1.6% and nine in ten within 7%, soft ones worst, but no intensity was compared with a measurement."}, "notes": ["By symmetry, the optical modes are 8A + 8E, seen in both Raman and infrared spectra.", "Only a few kinds of bond are examined in naming a mode's motion, so it may also stretch others.", "The lines are at their harmonic, transverse frequencies. Stability away from Γ wasn't calculated. Intensities are areas, averaged over directions and for a mole of the formula as it's written. A relative one has the largest as 100. Brackets give the direction of the field that is absorbed. Only the main shares of the kinetic energy are given."], "caution": "The crystal's structure or ground state is in some doubt; see the notes after the results.", "structure": {"cell": {"a": 6.245, "c": 19.825}, "sites": [["Ge", "3a", 0, 0, 0], ["P", "3a", 0, 0, 0.2759], ["P", "3a", 0, 0, 0.3878], ["Se", "9b", 0.0048, 0.3181, 0.084], ["Se", "9b", 0.005, 0.6907, 0.9147]], "relaxed_in": "r²SCAN+rVV10", "starting_structure": "a calculated one from the Alexandria database"}, "values": {"infrared_active_lines": 16, "strongest_line_cm-1": 424, "its_intensity_km_per_mol": 795, "total_intensity_km_per_mol": 2155, "highest_polar_longitudinal_frequency_cm-1": 471, "lines": [{"frequency_cm-1": 60, "symmetry": "E (⊥ c)", "relative_intensity": 0, "raman_active": true, "kinetic_energy": "Se 97%", "motion": "turns P₂Se₆ groups"}, {"frequency_cm-1": 76, "symmetry": "A (∥ c)", "relative_intensity": 0, "raman_active": true, "kinetic_energy": "Se 89%", "motion": "turns P₂Se₆ groups"}, {"frequency_cm-1": 87, "symmetry": "E (⊥ c)", "relative_intensity": 20, "raman_active": true, "kinetic_energy": "Se 89%", "motion": "bends P₂Se₆ groups"}, {"frequency_cm-1": 89, "symmetry": "A (∥ c)", "relative_intensity": 0, "raman_active": true, "kinetic_energy": "Se 100%", "motion": "bends P₂Se₆ groups"}, {"frequency_cm-1": 123, "symmetry": "E (⊥ c)", "relative_intensity": 7, "raman_active": true, "kinetic_energy": "Se 88%", "motion": "bends P₂Se₆ groups"}, {"frequency_cm-1": 127, "symmetry": "A (∥ c)", "relative_intensity": 1, "raman_active": true, "kinetic_energy": "Se 40%, P 35%, Ge 25%", "motion": "bends P₂Se₆ groups"}, {"frequency_cm-1": 136, "symmetry": "E (⊥ c)", "relative_intensity": 17, "raman_active": true, "kinetic_energy": "Se 55%, Ge 41%"}, {"frequency_cm-1": 154, "symmetry": "A (∥ c)", "relative_intensity": 0, "raman_active": true, "kinetic_energy": "Se 99%", "motion": "bends P₂Se₆ groups"}, {"frequency_cm-1": 164, "symmetry": "E (⊥ c)", "relative_intensity": 1, "raman_active": true, "kinetic_energy": "Se 92%", "motion": "bends P₂Se₆ groups"}, {"frequency_cm-1": 174, "symmetry": "E (⊥ c)", "relative_intensity": 77, "raman_active": true, "kinetic_energy": "Se 65%, Ge 32%", "motion": "stretches Ge–Se"}, {"frequency_cm-1": 215, "symmetry": "A (∥ c)", "relative_intensity": 2, "raman_active": true, "kinetic_energy": "Se 89%"}, {"frequency_cm-1": 216, "symmetry": "A (∥ c)", "relative_intensity": 8, "raman_active": true, "kinetic_energy": "Se 68%, Ge 30%", "motion": "stretches Ge–Se"}, {"frequency_cm-1": 316, "symmetry": "A (∥ c)", "relative_intensity": 9, "raman_active": true, "kinetic_energy": "P 53%, Se 33%", "motion": "stretches P–Se symmetrically"}, {"frequency_cm-1": 424, "symmetry": "E (⊥ c)", "relative_intensity": 100, "raman_active": true, "kinetic_energy": "P 80%, Se 20%", "motion": "stretches P–Se antisymmetrically"}, {"frequency_cm-1": 436, "symmetry": "E (⊥ c)", "relative_intensity": 28, "raman_active": true, "kinetic_energy": "P 83%, Se 16%", "motion": "stretches P–Se antisymmetrically"}, {"frequency_cm-1": 471, "symmetry": "A (∥ c)", "relative_intensity": 0, "raman_active": true, "kinetic_energy": "P 96%"}]}, "ground_state": {"method": "r²SCAN+rVV10", "program": "dft", "energy_above_hull_meV_per_atom": 5, "magnetic_order": "none"}, "notes_on_the_results": {"notes": ["The Born charges, as means over directions and each element's atoms, are 4.04 for Ge, 1.86 for P and −1.29 for Se. A line's dipole needn't follow from the mean Born charges, since their principal values run from 2.93 to 4.60 for Ge, from 0.42 to 2.61 for P and from −2.02 to −0.52 for Se.", "The remaining notes are on the crystal's structure and ground state.", "At its size, the gap in r²SCAN+rVV10 is typically 20 to 40% too narrow, by our tests, and can be under half the real one."]}, "run_times": {"this_property": ["r²SCAN+rVV10 finite-difference Γ-point phonons with their ground state (9 atoms, 196 k-points): 1.7 min on 16 vCPUs (AMD EPYC).", "r²SCAN DFPT permittivity and Born charges with their ground state (9 atoms, 196 k-points, further k-points of its own for the field's response): 92 s on 16 vCPUs (AMD EPYC).", "Together these used 51 vCPU-minutes."]}}